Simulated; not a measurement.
{"formula": "La2Mg2Sb3", "space_group": "C2/m", "property": "plasma frequency and Fermi velocity", "method": {"name": "r²SCAN+rVV10", "program": "The DFT code and BoltzTraP2 26.3.1", "known_error": "In our tests on 28 metals, its plasma frequencies missed the measured ones by 13% in the median and were mostly too high, most of all in the magnets Fe and FeSn, at 1.7 and 2.6 times the measured."}, "notes": ["BoltzTraP2 interpolated the bands from 396 irreducible k-points. The sums over the Fermi surface are at 300 K, without spin–orbit coupling. The plasma frequency is Drude's, unscreened. All electrons are taken to have one mean free path λ, which isn't calculated. Correlations that make electrons heavier are left out.", "These are the figures of the magnetic order that is given, and can change much with that order."], "caution": "The crystal's structure or ground state is in some doubt; see the notes after the results.", "structure": {"cell": {"a": 16.609, "b": 4.523, "c": 13.262, "beta": 123.69}, "sites": [["La", "4i", 0.0954, 0, 0.4568], ["La", "4i", 0.2339, 0, 0.8388], ["Mg", "4i", 0.0942, 0, 0.1697], ["Mg", "4i", 0.4566, 0, 0.1829], ["Sb", "4i", 0.1147, 0, 0.9701], ["Sb", "4i", 0.334, 0, 0.6737], ["Sb", "4i", 0.4052, 0, 0.3513]], "relaxed_in": "r²SCAN+rVV10", "starting_structure": "a calculated one from the Alexandria database"}, "values": {"plasma_frequency_eV": 1.72, "rms_fermi_velocity_1e5_m_per_s": 2.38, "resistivity_times_mean_free_path_1e-16_ohm_m2": 45.1, "lowest_plasma_frequency_eV": 1.13, "highest_plasma_frequency_eV": 2.24, "resistivity_times_mean_free_path_along_best_axis_1e-16_ohm_m2": 27.2, "resistivity_times_mean_free_path_along_worst_axis_1e-16_ohm_m2": 85.9, "spin_polarisation_of_current_percent": 12}, "ground_state": {"method": "r²SCAN+rVV10", "program": "dft", "energy_above_hull_meV_per_atom": 50, "magnetic_order": "ferromagnetic", "kind_of_order_is_decided_in_this_method": false}, "notes_on_the_results": {"notes": ["The plasma frequency is 2.24 eV along b, 1.60 at 7° from the normal to the ab plane and 1.13 at 7° from a, with a root mean square of 1.72.", "The resistivity times λ is 27.2 × 10⁻¹⁶ Ω m² along b, 54.8 at 12° from the normal to the ab plane and 85.9 at 12° from a, with a harmonic mean of 45.1.", "The mean plasma frequency is 1.29 eV for the majority spin and 1.14 eV for the minority spin, which add in squares. In these sums the two spins have 0.28 and 0.31 states per eV and atom, with root-mean-square velocities of 2.59 and 2.17 × 10⁵ m/s. With one relaxation time, the current's spin polarisation is 12%, in favour of the majority spin.", "The remaining notes are on the crystal's structure and ground state.", "The magnetic order is undecided, since the lowest states are too close to rank with confidence. DFT often gives a metal weak moments that the real one lacks, so this one's may not be real."]}, "run_times": {"this_property": ["r²SCAN+rVV10 single point with band energies, 5 runs (14 atoms, 216 k-points, spin-polarised): from 71 s (bands at 55 k-points) to 1.9 min (bands at 320 k-points) on 16 vCPUs (AMD EPYC), summing to 7.6 min.", "BoltzTraP2, band interpolation and Boltzmann transport, 3 runs (14 atoms, 7 bands): from 2 s (55 irreducible k-points) to 4 s (396 irreducible k-points) on 4 vCPUs (AMD EPYC), summing to 8 s.", "Together these used 2.0 vCPU-hours."]}}